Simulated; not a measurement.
{"material": "amorphous Zn₆₅Ga₃₅ oxide", "nominal_atomic_percent": {"Ga": 16.09, "O": 54.02, "Zn": 29.89}, "how_its_cells_were_made": "The learned potential PET-MAD-S 1.6 cooled 6 melts of about 100 atoms (starting temperature 2800 to 3100 K) at 62 to 200 K/ps, with its pressure corrected to DFT's, to 45% of their starting temperature, and then to 300 K in a few ps. VASP, in r²SCAN+rVV10 without spin, then relaxed each glass's atoms and volume at 0 K. Springs kept the hot anions from pairing. So fast a quench leaves more disorder than a real glass has, and the composition may really crystallise or unmix.", "cell": "Number 2 of 6. One cell's values scatter about the glass's.", "atoms_in_the_cell": {"Ga": 16, "O": 54, "Zn": 30}, "structure": {"method": "A learned potential's quench, last relaxed in r²SCAN+rVV10 by our DFT code.", "cubic_cell_side_angstrom": 10.617, "positions_angstrom": {"Ga": [[2.12, 4.66, 4.99], [1.06, 2.76, 1.5], [3.03, 7.35, 2.75], [5.94, 8.1, 8.99], [8.68, 7.74, 0.7], [9.65, 4.6, 0.14], [7.92, 0.5, 8.23], [2.87, 7.54, 8.56], [5.01, 4.92, 9.36], [9.6, 4.29, 5.83], [4.86, 5.32, 3.6], [8.85, 6.76, 3.74], [8.85, 3.25, 3.07], [1.77, 4.73, 7.69], [0.93, 8.38, 0.6], [0.4, 8.91, 3.26]], "O": [[5.43, 3.85, 7.9], [5.2, 4.98, 1.88], [4.36, 1.29, 6.63], [10.29, 7.78, 1.94], [5.81, 1.98, 1.5], [8.93, 4.85, 4.15], [9.32, 3.55, 9.3], [5.33, 5.9, 5.31], [9.86, 2.51, 5.81], [1.71, 8.82, 9.47], [1.55, 0.21, 5.86], [6.77, 9.81, 2.96], [0.63, 5.17, 6.12], [4.86, 7.47, 2.94], [10.34, 7.57, 4.49], [10.61, 2.71, 2.97], [4.26, 8.96, 8.5], [7.62, 7.52, 4.98], [1.62, 2.92, 8.02], [2.06, 2.84, 4.95], [3.57, 4.11, 10.29], [4.5, 6.64, 9.12], [6.86, 1.26, 9.66], [10.2, 10.44, 3.92], [9.8, 7.94, 7.4], [4.02, 0.43, 3.63], [0.93, 1.78, 10.54], [3.97, 1.18, 9.49], [2.34, 7.19, 1.07], [1.71, 6.01, 8.95], [4.31, 9.82, 0.86], [7.03, 7.13, 7.84], [8.4, 3.93, 1.41], [2.91, 5.69, 3.7], [7.33, 2.05, 7.32], [3.18, 4.9, 6.51], [6.68, 4.66, 10.03], [7.85, 6.83, 2.17], [7.71, 1.94, 3.78], [2.8, 2.3, 1.94], [0.72, 4.46, 0.85], [9.82, 8.99, 10.45], [6.71, 9.69, 7.99], [9.74, 0.45, 8.71], [8.86, 1.04, 1.34], [9.24, 6.3, 10.24], [8.42, 5.02, 7.02], [1.21, 9.99, 1.56], [4.71, 8.88, 5.57], [2.36, 7.65, 6.76], [2.19, 8.65, 3.73], [4.87, 3.53, 4.28], [6.85, 8.16, 0.03], [8.56, 10.44, 6.31]], "Zn": [[10.53, 2.2, 8.78], [7.59, 2.26, 0.55], [7.55, 3.74, 8.41], [0.5, 1.64, 4.51], [2.62, 2.46, 9.75], [6.98, 6.05, 6.2], [0.57, 7.29, 6.17], [6.07, 8.5, 4.25], [2.23, 5.48, 0.18], [10.27, 0.28, 0.39], [2.96, 0.09, 2.01], [3.24, 10.03, 9.79], [4.87, 3.87, 6.12], [8.82, 6.48, 8.39], [4.99, 10.11, 7.06], [7.96, 8.62, 6.65], [5.45, 0.6, 0.16], [5.75, 8.62, 1.56], [3.97, 7.08, 5.95], [8.51, 0.13, 2.96], [3.53, 2.27, 3.82], [4.45, 3.31, 1.31], [5.9, 0.98, 3.15], [10.37, 10.27, 5.96], [5.41, 1.89, 8.21], [10.48, 9.23, 8.63], [6.94, 5.39, 1.19], [3.1, 9.88, 4.98], [2.51, 1.74, 6.66], [8.07, 1.65, 5.63]]}}, "density": {"method": "The volume that VASP's r²SCAN+rVV10 gave after the learned potential's quench.", "known_error": "It was 4% from the measured density (root mean square) in 45 oxide glasses and dense films.", "g_per_cm3": 5.47}, "thermal_conductivity": {"method": "Calculated by the harmonic theory of Allen and Feldman, in r²SCAN+rVV10 without spin, by our plane-wave PAW DFT code. That relaxed the cell's atoms again at its volume, to 0.003 eV/Å, and found its force constants by perturbation theory, at 500 eV and Γ. They were interpolated to 4×4×4 wavevectors, with the long-ranged forces of the Born charges. A mode's diffusivity sums its couplings to the others by the heat flux, and we gave that sum's delta function a Gaussian's standard deviation of 0.97 meV, which is four spacings of the lower half of the modes. The modes have Bose–Einstein statistics, and the structure is frozen at every temperature. Anharmonicity, the long free paths of sound waves, any electrons' heat and a film's interfaces are left out.", "known_error": "It usually reads low, and it failed its check on films. For about 55 bulk oxide glasses at room temperature, it gave a median 0.8 of the measured value, and 0.65 to 1.1 for eight in ten. About a quarter of those were measured as diffusivities, which we multiplied by our own heat capacities. For 19 oxide and nitride films the median was 0.8 too, but that range was 0.5 to 1.6, and it predicted the changes between one laboratory's films no better than assuming none. In–Zn and In–Ga–Zn oxides read 0.45 to 0.75, and no oxide of Hf or Zr could be checked. Other temperatures are nearly unchecked, and the cold values can be much lower still, as Si₃N₄'s was at 100 K.", "cautions": ["Some of these results are doubtful; see the notes after them."], "at_300_k_w_per_m_k": 0.839, "along_x_y_and_z_at_300_k_w_per_m_k": [0.871, 0.8, 0.847], "by_temperature_w_per_m_k": {"100 K": 0.503, "150 K": 0.643, "200 K": 0.735, "250 K": 0.797, "300 K": 0.839, "400 K": 0.891, "500 K": 0.919, "600 K": 0.936}, "notes_on_the_results": {"cautions": ["In this cell, the Bragg reflections are near or over our limit for a glass, so there may be some crystalline order."]}}, "dielectric_response": {"method": "Perturbation theory in r²SCAN+rVV10 by our DFT code, on a shifted 2×2×2 mesh, with the ions' part from the harmonic modes at Γ. One soft mode can dominate that part in a cell.", "known_error": "These weren't themselves checked against measurements. In 356 oxide cells both constants were a median 2% above those of a method in VASP, whose static constant erred by about 25% against measured oxides. That one was 1.6 to 1.8 times too high for five of nine films with much La or Zr, and only 0.4 to 0.6 of the four highest measured constants, those of Nb₂O₅, SrTa₂O₆, LaLuO₃ and a bismuth borate.", "electronic_dielectric_constant": 4.0, "static_dielectric_constant": 13.6, "mean_born_charges_e": {"Ga": 2.9, "O": -2.02, "Zn": 2.1}}, "notes_on_the_results": {"remarks": ["1 of the 6 melts showed Bragg peaks at first, and ended amorphous only when cooled again, faster."]}, "run_times": ["r²SCAN+rVV10 relaxation, perturbation theory with a field and Allen–Feldman sums in our DFT code (100 atoms): 706 s on 16 vCPUs (AMD EPYC)."]}